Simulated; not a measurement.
{"step": "SiH3N(CH3)2* → N(CH3)2* + SiH3*", "covered_by": "(EtCp)*, 3 in the cell, or 1.9 a nm²", "abbreviations": {"EtCp": "ethylcyclopentadienyl, C7H9"}, "face": "CoSi(100)", "about": "Part of a network of reactions for the thermal atomic layer deposition of CoSi on itself. The slab was cut from the crystal at rev-vdW-DF2's lattice (a = 4.419 Å), and is 7.5 Å thick, with its lowest 50% of atoms held and Co and Si outermost. In rev-vdW-DF2 it had the lowest surface energy, by only 1 to 3%, of 29 endings of 6 low-index faces that aren't polar, each in its smallest cell, at chemical potentials midway between those of the film's equilibria with its two neighbouring solids. In rev-vdW-DF2's tests of this slab with Cl, CO and an adatom, a finer k-mesh than the energies' moved an energy of adsorption by up to 0.008 eV (0.5%), a wider cell (where the site was the same) by 0.005 eV (0.3%), and more held layers by 0.01 eV (0.7%), where the percentages are of those energies' mean size. The clean slab has no moment in rev-vdW-DF2, but r²SCAN+rVV10 has a magnetic state that is 20 meV an atom lower, which isn't used.", "method": "Plane-wave PAW DFT in our DFT code. rev-vdW-DF2 made the structures and vibrations, from starts that learned potentials proposed, and r²SCAN+rVV10, optB88-vdW and RPBE are single points on those structures. optB88-vdW is close kin to rev-vdW-DF2, so their agreement shows little. RPBE has no dispersion, so it binds large fragments too weakly, to the slab and to each other. A star marks what is adsorbed. Energies are electronic, with no zero-point energy unless they say so. PET-MAD ran with D3 dispersion. The slab is Co64Si64, with its lowest 64 atoms held, in a cell of 1.56 nm² by 25 Å, with a dipole correction. Its k-mesh is 2×2 shifted for structures and 2×2 shifted for energies, which are extrapolated from a Gaussian smearing of 0.2 eV. Each energy had a search for lower electronic states. rev-vdW-DF2's also tested for a magnet, and the other methods have spin only where it found one. In a bond or a structure the slab's atoms are marked (s) and the layer's (l), and z is from the slab's highest atom under the layer alone. Atoms count as bonded within 1.22 times the sum of their covalent radii plus 0.1 Å, and hollows of different stacking aren't told apart. Wavenumbers are with the slab held still, so by the reduced mass the stretch of a bond to one of its atoms is too low, by up to about half where that atom is much the lighter. The layer is held still too, so the stretch of a heavy atom's bond to one of its light atoms can be several times too low. The layer's copies are spectators, and whatever the equation names is added to them. Every structure has that same count, which stay whole on the slab but are arranged anew, and its energy is taken against the layer alone, as its own search arranged it, which needn't be the lowest way. What is added can squeeze the spectators into the rest of a small cell, which can cost more than on a wide face at this coverage. Only a metal atom that is added, bare or in a complex, may bond to spectators, and not if one of its ligands is their like. Any other bond to one counts as another species, and so as another step. Whether such a layer would form, or last at a process's temperature, isn't tested here. Each reactant and product is at its lowest found, in a cell of its own with the whole layer. But SiH3N(CH3)2* was sought by landing the free molecule, so a lower form may lie behind a barrier. A path may pass through such a form, and the values still count from the given one.", "the_layer_alone_in_rev-vdW-DF2": {"copies_by_their_bonds": {"C to 1 Co (×2); C to 1 Si": 3}}, "search": "The learned potential PET-MAD began 18 scans and 40 guesses with the bonds half made, tried tops in 64 further arrangements of the spectators, and refined the lowest. DFT tried 2 of its lowest paths, and a lower one may exist. Moves between sites, of the spectators too, are taken to be faster than the step.", "known_errors": ["Against 15 barriers of small molecules on Ru, Rh, Ir and NiAl, derived from measurements (three are those of functionals that match molecular beams, one of them RPBE), the mean absolute error was 0.41 eV (46% of the mean size) in rev-vdW-DF2, 0.50 (55%) in r²SCAN+rVV10, 0.35 (39%) in optB88-vdW and 0.16 (18%) in RPBE. On average rev-vdW-DF2 put the 7 from the gas 0.56 eV (77%) too low, the 5 splittings on the surface 0.29 eV (31%) too low and the 3 recombinations 0.28 eV (22%) too high. In rev-vdW-DF2, 29 differences between them of over 0.2 eV (0.87 on average) were 58% off, and 86% had the right sign. So rev-vdW-DF2 missed our pass mark (0.2 eV and 25%, with differences under 50% off and 85% right in sign). RPBE met it. Trends between faces are barely tested. No measured case had a halogen, a precursor or a large ligand, or was on Mo or a silicide.", "That check is of clean faces. Among spectators only two values were checked, water's binding among O on Ru and CO's barrier to burning among O on Rh (with 0.44 of a layer, against the measured 0.5), and the mean absolute error was 0.18 eV (20% of the mean size) in rev-vdW-DF2, 0.33 (37%) in r²SCAN+rVV10, 0.18 (21%) in optB88-vdW and 0.27 (30%) in RPBE. These are too few for a pass.", "A lower arrangement may exist. A fragment that is no step's reactant has seldom had such a start.", "Of 161 random states and tops on covered faces, a search twice as long from another seed found one lower by over 0.1 eV for 29 (18%), by 1.12 eV at most, and only a higher one for 25. It found one for 1 of the 2 that had none.", "In 14 random cases with no spin in the narrower cells, VASP's r²SCAN+rVV10 gave the saddles' heights over their two ends within 0.008 eV of this program's on average (1.0% of their mean size), and 0.04 eV at worst."], "outcome": "On the lowest proposed path DFT couldn't converge this step's saddle, so the barrier is only an estimate, which may be too high or too low. The top is no stationary point: DFT relaxed it with its reacting coordinates held where PET-MAD's path was highest, and with springs on any other bond within the adsorbate that was about to part. ", "top_above_the_reactants_eV": {"clean": {"r²SCAN+rVV10": 1.12, "RPBE": 1.05}}, "top_above_the_free_molecule_eV": {"clean": {"r²SCAN+rVV10": -1.23, "optB88-vdW": -0.94, "RPBE": 0.24}}, "entrance": "PET-MAD pressed the molecule through the layer onto the slab and lifted it off in several ways, and DFT relaxed only the highest point of the lowest one or two, with the height of its centre held and springs that keep its bonds from stretching far, which can raise it. A point whose layer then moved by over 0.8 Å is passed over, so the easiest way in may be lower. It lay 4.7 Å from the slab, and at -0.26 eV against the free molecule in rev-vdW-DF2. So no clear barrier over the gas was seen, but the potential may hide one further in. The layer moved by up to 0.3 Å in that relaxation, so a point further in may lie higher.", "in_rev-vdW-DF2": {"apart": {"SiH3N(CH3)2*": "N to 1 Si; Si to 1 Co and 1 Si; H to 1 Co", "SiH3*": "Si to 2 Co and 2 Si; H to 1 Co"}, "at_the_top": {"bonds_to_the_slab_Å": {"N5–Co(s)": [1.87], "Si10–Co(s)": [2.33], "Si10–Si(s)": [2.33], "H11–Co(s)": [1.6]}, "own_bonds_Å": {"C1–N5": 1.44, "N5–C6": 1.44, "Si10–H11": 1.67, "Si10–H12": 1.5, "Si10–H13": 1.49}, "bader_charge_e": -0.37, "bader_charges_e": {"C1": 0.34, "N5": -0.96, "C6": 0.33, "Si10": 1.72}, "work_function_eV": {"the_layer_alone": 4.06, "with_it": 4.02}, "moment_of_the_cell_μB": 0.62, "wavenumbers_cm-1": "46i 95 119 126 186 215 255 271 285 293 311 401 479 515 606 715 927 945 1032 1043 1069 1163 1206 1228 1372 1392 1403 1417 1420 1434 1558 2133 2142 2829 2841 2881 2890 2984 2989", "to_the_nearest_spectators_Å": ["H3–H(l) 1.94", "C6–H(l) 2.46", "H9–H(l) 3.23"], "structure_Å": "C1 0.00 0.00 2.61; H2 0.48 0.79 2.01; H3 0.79 -0.66 3.02; H4 -0.51 0.47 3.47; N5 -0.91 -0.78 1.81; C6 -1.62 -1.74 2.62; H7 -2.45 -2.20 2.06; H8 -2.01 -1.29 3.55; H9 -0.93 -2.57 2.92; Si10 -3.24 1.18 1.90; H11 -3.93 2.63 1.46; H12 -4.19 0.68 2.93; H13 -2.05 1.71 2.64; Co(s) -0.65 -1.04 -0.02; Si(s) -2.84 -0.01 -0.06; Co(s) -3.85 2.22 -0.08; H(l) 2.59 -0.83 2.32; H(l) -2.72 -3.71 3.62; H(l) 1.57 -3.87 4.50"}}, "notes": ["Some of the clean face's values are from a cell of another width."], "doubts": ["Some of these results are doubtful; see the notes after them."], "notes_on_the_results": {"doubts": ["In rev-vdW-DF2 1 of 6 starts of SiH3N(CH3)2* didn't stay as they were. The lowest of those became SiH2N(CH3)2* + H*, 0.08 eV below the given state, which may be short-lived.", "On PET-MAD 7 of 56 starts of SiH3N(CH3)2* broke up, so it may split where it reaches the slab, as most of those starts put it in a ready hole in the layer. Its state is only the lowest that stayed whole.", "In rev-vdW-DF2 2 of 5 starts of SiH3N(CH3)2* on the clean face didn't stay as they were. The lowest of those became SiH2N(CH3)2* + H*, 0.10 eV below the given state, which may be short-lived.", "On PET-MAD 37 of 112 starts of SiH3N(CH3)2* on the clean face broke up, so it may split as it lands. Its state is only the lowest that stayed whole.", "The top has a moment, but r²SCAN+rVV10 would make the whole slab a magnet. So that method ran without spin, and its energy includes rev-vdW-DF2's change with spin, of -0.01 eV."]}, "run_times": ["a search for a fragment's layers with the learned potential PET-MAD (288 atoms): 15,707 s on 16 vCPUs (AMD EPYC).", "anneals by molecular dynamics, and relaxations with a learned potential, and not DFT (176 atoms): 137 s on one shared H100.", "relaxations with a learned potential, and not DFT (176 atoms): 2 s on one shared H100.", "rev-vdW-DF2 relaxation of a slab in our DFT code, 4 runs (176 atoms): 297 to 622 s each on 16 vCPUs (AMD EPYC).", "rev-vdW-DF2 single point on a slab in our DFT code, with a search for lower electronic states, 5 runs (176 to 189 atoms): 74 to 4,652 s each on 16 vCPUs (AMD EPYC, Intel Xeon).", "a search for a fragment's poses with the learned potential PET-MAD (141 atoms): 1,476 s on 16 vCPUs (AMD EPYC).", "a search for a step's saddles with the learned potential PET-MAD, 2 runs (141 to 189 atoms): 2,743 to 4,999 s each on 16 vCPUs (AMD EPYC, Intel Xeon).", "a search for a fragment's poses among spectators with the learned potential PET-MAD (189 atoms): 1,727 s on 16 vCPUs (AMD EPYC).", "rev-vdW-DF2 search for a saddle and its ends in our DFT code, with the learned potential PET-MAD choosing the steps (189 atoms): 2,277 s on 16 vCPUs (Intel Xeon).", "r²SCAN+rVV10 single point on a slab in our DFT code, with a search for lower electronic states, 2 runs (176 to 189 atoms): 273 to 323 s each on 16 vCPUs (AMD EPYC, Intel Xeon).", "optB88-vdW single point on a slab in our DFT code, with a search for lower electronic states, 2 runs (176 to 189 atoms): 111 to 1,206 s each on 16 vCPUs (Intel Xeon).", "RPBE single point on a slab in our DFT code, with a search for lower electronic states, 2 runs (176 to 189 atoms): 51 to 705 s each on 16 vCPUs (AMD EPYC, Intel Xeon).", "rev-vdW-DF2 force constants of an adsorbate by finite differences in our DFT code, 3 runs (189 atoms): 475 to 934 s each on 16 vCPUs (AMD EPYC, Intel Xeon)."]}